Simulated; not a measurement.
{"formula": "Ce2Mo2C3", "space_group": "C2/m", "property": "electric field gradients and quadrupole couplings", "method": {"name": "r²SCAN", "program": "dft", "known_error": "In our tests on 74 crystals, 83 quadrupole couplings of various elements lay typically 10% from the measured ones, and within 25% four times in five, though small ones can be far off."}, "notes": ["The gradients are for atoms at rest. Vzz is the tensor's principal value of largest size. A coupling is the size of eQVzz/h, for the isotope's tabulated quadrupole moment Q (Stone, IAEA, INDC(NDS)-0833, 2021). A site's number counts its element's sites in the structure's order.", "Spin–orbit coupling is left out, which can move the gradients at and beside Ce. In our tests it moved some heavy elements' by next to nothing, and Bi's in Bi₂Se₃ by over half.", "The remaining notes are on the crystal's structure and ground state.", "r²SCAN leaves the 4f electron of trivalent Ce at the Fermi level, which can make an insulator a metal. A partly filled 4f shell has several states in r²SCAN, and a calculation can end in one that is up to 0.1 eV per atom above the lowest."], "caution": "Some of these results are doubtful; see the notes after them.", "structure": {"cell": {"a": 12.16, "b": 3.352, "c": 5.765, "beta": 115.28}, "sites": [["Ce", "4i", 0.3964, 0, 0.196], ["Mo", "4i", 0.1592, 0, 0.3244], ["C", "2a", 0, 0, 0], ["C", "4i", 0.2524, 0, 0.7387]], "relaxed_in": "r²SCAN", "starting_structure": "a calculated one from the Materials Project"}, "values": {"sites": {"Ce": {"Vzz_1e21_V_per_m2": null}, "Mo": {"Vzz_1e21_V_per_m2": -17.3, "asymmetry": 0.05, "Vzz_axis": "at 18° to its shortest bond (to C)", "isotope": "95Mo", "quadrupole_coupling_size_MHz": 9.23, "highest_NQR_line_MHz": 2.77}, "C1": {"Vzz_1e21_V_per_m2": -2.5, "asymmetry": 0.05}, "C2": {"Vzz_1e21_V_per_m2": -0.4, "asymmetry": 0.02}}}, "ground_state": {"method": "r²SCAN", "program": "dft", "energy_above_hull_meV_per_atom": 0, "magnetic_order": "none"}, "notes_on_the_results": {"notes": ["In 10²¹ V/m², Vzz comes out as −18.3 (asymmetry 0.61) at Ce. That isn't given as a value, since the f shell may be partly filled, and this calculation can't be relied on for which of its orbitals are filled.", "By Löwdin's projections, Mo's d orbitals hold 4.98 electrons, and dxy + dx²−y² − (dxz + dyz)/2 − dz² is −0.04, with z along the axis of Vzz. These counts move charge from anions to cations, so they compare only between sites with like neighbours, and to about 0.03 electron. A positive imbalance makes Vzz more positive, but uneven p orbitals, which aren't counted, often outweigh it.", "At C1 and C2, a coarser mesh of k-points may change the gradient by up to a quarter, or by 0.04 × 10²¹ V/m² where it is small.", "The remaining notes are on the crystal's structure and ground state.", "Learned potentials relaxed some other structures of this formula and put them higher, and DFT didn't calculate them, so one may still be lower."]}, "run_times": {"this_property": ["r²SCAN single point with electric field gradients, 2 runs (7 atoms): 46 s (1,800 k-points) and 59 s (3,840 k-points) on 16 vCPUs (AMD EPYC).", "r²SCAN single point (7 atoms, 972 k-points): 25 s on 16 vCPUs (AMD EPYC).", "Together these used 35 vCPU-minutes."]}}